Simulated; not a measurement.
{"formula": "Cr3SnN", "space_group": "P-4m2", "property": "Mössbauer parameters", "of": {"nucleus": "119Sn"}, "method": {"name": "r²SCAN", "program": "dft", "known_error": "In our tests its isomer shifts missed 27 measured ones by 0.12 mm/s on average, and its splittings were typically a quarter off, and too large for tin(II)."}, "notes": ["The parameters are for atoms at rest. Velocities are for the γ ray of 23.87 keV. The splitting has the sign of eQVzz, for the excited level's tabulated quadrupole moment Q of −132 mb (Stone, IAEA, INDC(NDS)-0833, 2021).", "The hyperfine field rests on the calculated magnetic order, leaves out its orbital and dipolar parts, and isn't given as a value. At Sb in Pd₂MnSb it was 15% too large (Phys. Rev. C 13, OSTI 7362589).", "The isomer shift is against CaSnO₃ or SnO₂, from the density at the nucleus by a straight line that is fitted to the measured shifts of 27 sites. How well it ranks similar crystals hasn't been tested.", "Spin–orbit coupling is left out, which can move the gradients at and beside Sn. In our tests it moved some heavy elements' by next to nothing, and Bi's in Bi₂Se₃ by over half.", "The gradients are those of the magnetic state, whose order, uneven filling of the orbitals or slight distortion can give a site a gradient or an asymmetry that the structure's symmetry forbids.", "The remaining notes are on the crystal's structure and ground state.", "A non-collinear magnetic order, of which none was calculated, may be lower.", "r²SCAN can give a metal moments that are too large, or that the real one lacks, and can choose the wrong order.", "r²SCAN's large moments on Cr made several metals' volumes over 5% too large in our tests.", "r²SCAN puts the magnetic metals Cr, Fe and Co too low in energy beside many of their compounds, so this crystal's energy above the hull may be too high."], "caution": "The crystal's structure or ground state is in some doubt; see the notes after the results.", "structure": {"cell": {"a": 4.145, "c": 4.035}, "sites": [["Cr", "1a", 0, 0, 0], ["Cr", "2g", 0, 0.5, 0.4602], ["Sn", "1b", 0.5, 0.5, 0], ["N", "1d", 0, 0, 0.5]], "relaxed_in": "r²SCAN", "starting_structure": "a calculated one from the Materials Project"}, "values": {"sites": {"Sn": {"isomer_shift_mm_per_s": 1.68, "quadrupole_splitting_mm_per_s": -0.37, "Vzz_1e21_V_per_m2": 4.47, "asymmetry": 0, "Vzz_axis": "along c", "contact_hyperfine_field_T": null}}}, "ground_state": {"method": "r²SCAN", "program": "dft", "energy_above_hull_meV_per_atom": 103, "magnetic_order": "antiferromagnetic", "kind_of_order_is_decided_in_this_method": false}, "notes_on_the_results": {"notes": ["At Sn the calculation gives a contact hyperfine field of size 31.6 T.", "By Löwdin's projections, Sn's valence shell holds 1.40 s and 3.20 p electrons, of which the p orbital along the axis of Vzz holds 1.03 electrons, and the two across it 1.08 each on average. These counts move charge from anions to cations, so they compare only between sites with like neighbours, and to about 0.03 electron. In our tests an imbalance of under 0.2 electron followed the gradient poorly. In a few test crystals an s electron was worth about +3.6 mm/s of shift, and a p electron −0.4.", "The remaining notes are on the crystal's structure and ground state.", "The crystal's relaxation began in space group Pm-3m with 5 atoms in the primitive cell, and didn't keep that symmetry.", "The magnetic order is undecided, since the lowest states are too close to rank with confidence."]}, "run_times": {"this_property": ["r²SCAN single point with electric field gradients, 2 runs (10 atoms, spin-polarised): 33 s (1,352 k-points) and 63 s (2,744 k-points) on 16 vCPUs (AMD EPYC).", "r²SCAN single point (10 atoms, 648 k-points, spin-polarised): 68 s on 4 vCPUs (AMD EPYC).", "Together these used 30 vCPU-minutes."]}}